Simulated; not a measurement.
{"formula": "Sr2YAg5S6", "space_group": "C2/m", "property": "point defect", "of": {"defect": "F on S's site", "site": ["S", "4i", 0.3998, 0, 0.271]}, "method": {"name": "r²SCAN supercell at one k-point, searched from several starting structures in PBEsol, corrected for its size, and set against HSE06's band edges", "program": "VASP 6.6.1, with our DFT code for the band edges and the permittivity, and pydefect 0.10.1 for the correction"}, "notes": ["F₂ is taken as no richer than at 1000 K and 1 bar, and all else is at 0 K.", "Only the nearest neighbours are listed, so longer bonds may be left out.", "The remaining notes are on the crystal's structure and ground state.", "r²SCAN puts Cu's and Ag's filled d levels too high, so such a compound's gap is typically 0.6 to 1.1 eV too narrow, and can close."], "values": {"host_band_gap_eV": 2.29, "stable_charges": [1, -1], "transition_levels": [{"charges": "+1/-1", "above_valence_band_eV": 1.34, "below_conduction_band_eV": 0.95}], "formation_energy_with_fermi_level_at_valence_band_top_eV": {"+1": 0.27, "0": 1.84, "-1": 2.95}, "formation_energy_with_fermi_level_in_mid_gap_eV": 1.42, "growth_for_these_energies": {"favours_the_defect": "most", "chemical_potentials_from_elements_at_0_K_eV": {"F": -4.14, "S": -0.38}, "in_equilibrium_with": ["elemental Ag", "solid SrS from the Materials Project", "solid Sr₇Y₆SF₃₀ (structure by analogy)"]}, "capture_of_a_carrier": {"charge_before": 0, "captures": "electron", "zero_phonon_line_eV": 1.18, "relaxation_energy_eV": 0.41, "mean_phonon_energy_meV": 22, "huang_rhys_factor": 18.8, "classical_barrier_to_nonradiative_capture_eV": 0.36, "emission_peak_if_radiative_eV": 0.77, "emission_width_at_300_K_eV": 0.35}}, "structure": {"cell": {"a": 13.724, "b": 4.048, "c": 11.226, "beta": 96.6}, "sites": [["Ag", "2a", 0, 0, 0], ["Ag", "4i", 0.0122, 0, 0.2509], ["Ag", "4i", 0.3479, 0, 0.0415], ["Sr", "4i", 0.2568, 0, 0.6953], ["Y", "2d", 0, 0.5, 0.5], ["S", "4i", 0.1289, 0, 0.4504], ["S", "4i", 0.1579, 0, 0.1135], ["S", "4i", 0.3998, 0, 0.271]], "relaxed_in": "r²SCAN", "starting_structure": "a calculated one, made by putting other elements into a structure from the Materials Project or the Crystallography Open Database and relaxing it with the learned potential PET-OMat"}, "ground_state": {"method": "r²SCAN", "program": "our DFT code", "energy_above_hull_meV_per_atom": 0, "magnetic_order": "none"}, "notes_on_the_results": {"notes": ["Charges from +1 to −1 were calculated, in a supercell of 70 atoms whose images lie 11.2 Å apart. There, at one mean-value k-point, away from Γ, VASP relaxed 15 defect structures with PBEsol, and then, with r²SCAN, the best at each charge that the defect held. A relaxation stops, often at its first step in the second functional, once it is predicted to gain under 4 meV more in the first or 8 meV in the second, and that gain is counted. One that runs out of steps may have up to 50 meV left. The size correction (after Kumagai and Oba) uses a static permittivity of 13.9 to 15.1 by axis. Of three sites it is on the one that is lowest at a charge of +1, by 0.48 and 0.77 eV in PBEsol. Its other charges were started only there, and on another site its levels may differ.", "Aligned by the mean electrostatic potential, HSE06's valence-band top lies 0.48 eV below r²SCAN's, and its conduction-band bottom 0.14 eV above r²SCAN's, whose gap is 1.67 eV with the supercell's settings. Unless it is said below, a deep level stays put while those edges move, so its depth changes by that edge's shift.", "The level (+1/−1) takes more than one electron at once (negative U), and there the charge 0 lies 0.23 eV higher.", "At a charge of +1, it has 1 Y at 2.26 Å and 2 Sr at 2.61 Å, where S had 3 Ag at 2.58 Å, 1 Y at 2.77 Å and 2 Sr at 3.01 Å (of which 3 Ag are now 3.55 to 3.85 Å away), and lies 0.8 Å off the site, and one Ag atom has moved 0.8 Å away from the defect's site. At a charge of −1, it has 1 Y at 2.27 Å and 2 Sr at 2.44 Å, where S had 3 Ag at 2.58 Å, 1 Y at 2.77 Å and 2 Sr at 3.01 Å (of which 3 Ag are now 3.04 to 3.40 Å away), and lies 1.5 Å off the site.", "At a charge of 0 the defect can capture an electron from the conduction-band bottom, which frees 1.18 eV. The atoms then move, by 3.4 amu^½ Å in mass-weighted distance, and give 0.41 eV to phonons, so the emission peaks at 0.77 eV. Of that relaxation, 0.14 eV is the correction for the cell's size, mostly for the ions' polarisation beyond it. The motion and its forces are only those within the cell. By the forces that set off that motion, the phonons' mean energy is 22 meV, and so the Huang–Rhys factor is 19. That makes the band 0.22 eV wide at half its height in the cold, and 0.35 eV at 300 K. The two states' parabolas cross 0.36 eV up, which is the classical barrier to capture without light. Any error in HSE06's gap passes into these energies. This capture is at the level (0/−1), 1.11 eV above the valence-band top and 1.18 eV below the conduction-band bottom. That isn't among the levels above, since the state at a charge of 0 misses being stable by 0.23 eV where it comes nearest. In that state, with one unpaired electron and 64% of the atoms' spin on five Ag, two S and one F, it has 1 Y at 2.29 Å and 2 Sr at 2.50 Å, where S had 3 Ag at 2.58 Å, 1 Y at 2.77 Å and 2 Sr at 3.01 Å (of which 3 Ag are now 2.95 to 3.33 Å away), and lies 1.2 Å off the site. Stiff modes rule the phonons' mean energy, so the Huang–Rhys factor is a lower bound. In our tests in GaN, this method's emission peaks were 0.15 to 0.9 eV too low."], "on_the_method": {"known_error": "Twenty donors' levels were 0.15 eV from measured ones on average, but the seven deeper than 0.1 eV were 0.4 off and the worst 1.4; formation energies were 0.5 eV off for Schottky and Frenkel pairs, nearly all in halides, and a like calculation of neutral oxygen vacancies was 0.8 eV off."}}, "run_times": {"this_property": ["Our DFT code, r²SCAN single point (14 atoms, 36 k-points): 16 s on 4 vCPUs (Intel Xeon Platinum 8488C).", "Our DFT code, HSE06 single point with band energies (14 atoms, 36 k-points, bands at 2 k-points): 69 s on 16 vCPUs (AMD EPYC).", "Our DFT code, r²SCAN single point with band energies (14 atoms, 96 k-points, bands at 4 k-points): 42 s on 4 vCPUs (Intel Xeon).", "Our DFT code, r²SCAN DFPT Γ-point phonons, permittivity and Born charges with their ground state (14 atoms, 60 k-points, further k-points of its own for the field's response): 82 s on 16 vCPUs (AMD EPYC).", "pydefect, finite-size charge corrections, 16 runs: 2 to 3 s each on 4 vCPUs (AMD EPYC), summing to 36 s.", "Its runs, timed or not, include those on the perfect crystal, and any on an element, but not those behind its hull of competing phases."]}}